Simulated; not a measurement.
{"conductor": "Ru (hcp)", "boundary": "(10-17)[1-210] symmetric tilt boundary", "disorientation_deg": 29, "series": ["The resistance of grain boundaries in Ru (hcp): symmetric tilt about [1-210]", "The resistance of the (10-17)[1-210] symmetric tilt boundary in hcp conductors"], "method": "Landauer transmission at zero bias between two semi-infinite perfect crystals, from plane-wave PAW DFT in our DFT code, in r²SCAN, PBEsol and LAK (the meta-GGA of Lebeda, Aschebrock and Kümmel), all on one structure. The junction's potential comes from a slab of 167 atoms, with about 15 Å or more of each crystal, k-points that span 38 Å or more, a Gaussian smearing of 0.1 eV and no search for lower electronic states. Each crystal's potential comes from a bulk run of its own. The plane waves fade out smoothly around 450 eV in r²SCAN, 360 eV in PBEsol and 570 eV in LAK. The conductance per area, G, is averaged over the electrons' energies at 300 K, with the atoms at rest, and is summed over 384 inequivalent k-points in r²SCAN, which the program refined. With G₁ and G₂ the perfect crystals' ballistic conductances, the specific resistance is 1/G − (1/G₁ + 1/G₂)/2, a formula that takes the arriving electrons' directions to be randomised. 1 fΩ m² is 10⁻¹⁵ Ω m². In r²SCAN, PBEsol and LAK we left out the program's second self-consistent run, at 300 K and on refined k-points.", "structure_found_by": "The clean boundary is flat, ordered and at 0 K. 683 trials on interatomic potentials, ranked by the learned potential PET-MAD, proposed its forms. r²SCAN relaxed the best in a periodic bicrystal, whose boundaries are about 14 Å apart, and this is the lowest that ended soundly, or the simplest that ties with it. It was then set between two perfect crystals at r²SCAN's lattice, which were held at the offset of that bicrystal's grains, and r²SCAN relaxed the 20 Å between them again, in a slab with about 7 Å or more of each.", "tests": "On 15 ordered grain boundaries in 11 conductors, 25 Å of each crystal in the slab changed the resistance by at most 0.5%. Relaxing a region about 10 Å thicker around each of those boundaries changed its resistance by at most 2%. As a second code, SIESTA with TBtrans repeated 200 of our smaller ordered boundaries in PBEsol, on the same structures and by the same formula. Of those, 95 had a guest, and 183 were drawn at random. It gave no result on 2 more. Our DFT code's whole resistance differed from SIESTA's by a median 1.3%, and by at most 20%.", "lab_check": "This method missed its lab check. As a share of what measured polycrystals show for each boundary crossed, which is itself uncertain by up to twofold, the median resistance of clean coincidence boundaries was about 90% in Al, 20% in Cu and 20% in Ni. Against less certain measurements it was about 50% in Au and 80% in Mo. Aluminium's coherent twin resisted 9 times as much as in its one measurement, in each of two programs. Earlier studies by this method missed too, as real boundaries in bulk metals resisted more than the calculated ones.", "doubts": ["Some of these results are doubtful; see the notes after them."], "results": {"r²SCAN": {"specific_resistance_fOhm_m2": 0.687, "conductance_per_fOhm_m2": 0.7902, "perfect_crystal's_ballistic_conductance_per_fOhm_m2": 1.73, "percent_of_channels_reflected": 54.3, "program's_estimate_of_the_k_sum's_error_in_the_conductance_percent": 0.8}, "PBEsol": {"specific_resistance_fOhm_m2": 0.689, "conductance_per_fOhm_m2": 0.7863, "perfect_crystal's_ballistic_conductance_per_fOhm_m2": 1.72, "percent_of_channels_reflected": 54.2, "program's_estimate_of_the_k_sum's_error_in_the_conductance_percent": 0.9}, "LAK": {"specific_resistance_fOhm_m2": 0.689, "conductance_per_fOhm_m2": 0.7903, "perfect_crystal's_ballistic_conductance_per_fOhm_m2": 1.74, "percent_of_channels_reflected": 54.5, "program's_estimate_of_the_k_sum's_error_in_the_conductance_percent": 0.8}}, "range_across_methods_as_percent_of_their_mean": 0.4, "resistivity_that_one_such_boundary_across_a_line_every_10_nm_would_add_uOhm_cm": {"r²SCAN": 6.87, "PBEsol": 6.89, "LAK": 6.89}, "copper_calculated_likewise": {"boundary": "Σ5 (210)[001] symmetric tilt boundary", "specific_resistance_fOhm_m2": {"r²SCAN": 0.142, "PBEsol": 0.14, "LAK": 0.146}, "this_boundary's_over_that": {"r²SCAN": 4.8, "PBEsol": 4.9, "LAK": 4.7}}, "the_boundary": {"about": "In r²SCAN, for the clean boundary in the periodic bicrystal. A bond joins atoms within 3.24 Å. An atom is disturbed if its neighbours lie, as a root mean square, over a tenth of the shortest bond from their places in either grain.", "lattice_constants_A": [2.704, 2.704, 4.262], "energy_J_m2": 1.738, "excess_volume_A3_per_A2": 0.24, "repeat's_area_A2": 45.8, "the_boundary's_plane_is": "no mirror or glide plane", "disturbed_atoms_per_nm2": 37.1, "net_bonds_missing_per_nm2": 17.5, "shortest_distances_A": {"bicrystal": {"Ru–Ru": 2.48}, "bulk": {"Ru–Ru": 2.64}}}, "its_electrons": {"method": "r²SCAN", "percent_reflected_at_0.15_eV_below_the_Fermi_level_at_it_and_0.15_eV_above": [54, 54, 55], "least_and_most_Bader_charge_e": {"between_the_crystals": {"Ru": [-0.06, 0.04]}, "in_the_lower_crystal": {"Ru": 0.0}}}, "structure": {"repeat_in_the_plane_A": [[2.7041, 0.0, 0.0], [-1.3521, 16.9378, 0.0]], "lower_crystal": {"fills_the_heights_below_A": 3.884, "vectors_A": [[-2.7041, 0.0, 0.0], [1.3521, -16.9378, 0.0], [-1.3521, 2.2665, 0.5893]], "atoms_A": [["Ru", 1.352, 4.081, 7.175], ["Ru", 2.704, 4.3, 9.434]]}, "atoms_between_A": [["Ru", 0.0, 0.827, 4.136], ["Ru", 1.352, 9.682, 4.246], ["Ru", 1.352, 3.1, 4.706], ["Ru", 0.0, 11.937, 4.832], ["Ru", 0.0, 5.375, 5.307], ["Ru", 1.352, 14.195, 5.421], ["Ru", 1.352, 7.641, 5.906], ["Ru", 0.0, 16.463, 6.008], ["Ru", 0.0, 9.889, 6.519], ["Ru", 0.0, 1.8, 6.564], ["Ru", 1.352, 4.061, 7.146], ["Ru", 1.352, 12.146, 7.102], ["Ru", 0.0, 14.41, 7.665], ["Ru", 0.0, 6.375, 7.753], ["Ru", 1.352, 16.708, 8.258], ["Ru", 1.352, 8.593, 8.405], ["Ru", 1.352, 1.975, 8.812], ["Ru", 0.0, 10.869, 9.001], ["Ru", 0.0, 4.357, 9.32], ["Ru", 1.352, 13.12, 9.532], ["Ru", 1.352, 6.525, 10.1], ["Ru", 0.0, 15.407, 10.104], ["Ru", 0.0, 8.839, 10.64], ["Ru", 0.0, 0.79, 10.875], ["Ru", 1.352, 3.054, 11.062], ["Ru", 1.352, 11.055, 11.331], ["Ru", 0.0, 13.336, 11.781], ["Ru", 0.0, 5.21, 11.948], ["Ru", 1.352, 15.565, 12.286], ["Ru", 1.352, 7.5, 12.5], ["Ru", 0.0, 2.597, 13.124], ["Ru", 0.0, 9.719, 13.171], ["Ru", 1.352, 0.442, 13.518], ["Ru", 1.352, 12.27, 13.73], ["Ru", 0.0, 14.371, 14.205], ["Ru", 0.0, 6.162, 14.347], ["Ru", 1.352, 4.004, 14.798], ["Ru", 1.352, 10.373, 15.318], ["Ru", 0.0, 1.592, 15.466], ["Ru", 0.0, 8.28, 15.803], ["Ru", 0.0, 16.307, 16.003], ["Ru", 1.352, 14.058, 16.461], ["Ru", 1.352, 5.974, 16.527], ["Ru", 0.0, 11.816, 17.09], ["Ru", 0.0, 3.687, 17.048], ["Ru", 1.352, 1.433, 17.685], ["Ru", 1.352, 9.478, 17.715], ["Ru", 1.352, 16.071, 18.204], ["Ru", 0.0, 7.262, 18.337], ["Ru", 0.0, 13.821, 18.797], ["Ru", 1.352, 4.966, 18.925], ["Ru", 1.352, 11.543, 19.326], ["Ru", 0.0, 2.719, 19.526], ["Ru", 0.0, 9.298, 20.0], ["Ru", 1.352, 0.432, 20.097], ["Ru", 1.352, 15.098, 20.638], ["Ru", 1.352, 7.024, 20.582], ["Ru", 0.0, 4.762, 21.181], ["Ru", 0.0, 12.836, 21.227], ["Ru", 1.352, 2.485, 21.766], ["Ru", 1.352, 10.588, 21.838], ["Ru", 0.0, 0.21, 22.336], ["Ru", 0.0, 8.322, 22.446], ["Ru", 0.0, 14.896, 22.927], ["Ru", 1.352, 6.055, 23.037], ["Ru", 1.352, 12.631, 23.503], ["Ru", 0.0, 3.785, 23.616]], "upper_crystal": {"fills_the_heights_above_A": 23.867, "vectors_A": [[2.7041, 0.0, 0.0], [-1.3521, 16.9378, 0.0], [1.3521, -2.2665, 0.5893]], "atoms_A": [["Ru", 0.0, 12.857, 21.264], ["Ru", -1.352, 12.638, 23.523]]}}, "notes_on_the_results": {"doubts": ["In the transmission's longer slab r²SCAN leaves a force of 0.11 eV/Å on a relaxed atom."]}, "run_times": ["r²SCAN relaxation between two leads, in our DFT code (115 atoms): 20 s on one H200.", "r²SCAN transmission in our DFT code (167 atoms): 4,781 s on 32 vCPUs (Intel Xeon).", "PBEsol transmission in our DFT code (167 atoms): 7,048 s on 32 vCPUs (Intel Xeon).", "LAK transmission in our DFT code (167 atoms): 2,243 s on 32 vCPUs (AMD EPYC)."]}